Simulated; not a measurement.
{"material": "amorphous SiO₂/largely crystalline HfO₂ with an oxide layer of Ba, at 10.9×10¹⁴ cations/cm²", "family": "thinner and thicker dipole layers between amorphous silica and largely crystalline hafnia", "design": {"dopant": "Ba", "codopant": null, "share": 50, "cations": 12}, "added_cations_1e14_per_cm2": {"Ba": 10.88}, "method": "Learned potentials made this structure. NEP89 quenched the two films, and PET-MAD relaxed them, and then, with every mass set to 25 u, melted the middle of the stack at 5000 K, held it at 3200 K for 4.5 ps, cooled it to 1400 K in 9 ps and then to 100 K, and relaxed it. r²SCAN at 500 eV (PAW, Γ point, dipole correction) then relaxed it for up to 12 steps, towards 0.12 eV/Å. Atoms tagged 0 stayed where the potentials put them, and those tagged 2 moved as one body. The undoped stacks' and crystalline oxides' values were calculated beforehand in the DFT code, with the same PAW files. A threshold shift is the vacuum step of a blank, which is the same stack with a layer of HfO₂, less this stack's. The blank's layer has as many cations as this one. What HSE06 adds to the blank is taken from a blank with eight. No cell was tested for whether bonds still join the silica to the hafnia.", "check_against_measurements": "At this dose the method failed its check. With La, Al and Y, mean shifts from the blank were 0.37 V off, where predicting no shift gives 0.29, though the three came out in the measured order. From the stack with no layer, which wasn't the check's zero, they were 0.20 V off. The measured values were interpolated or scaled from other doses, and the other elements and quantities are unchecked at this one. No measured shift was compared for Ba.", "limits": "There is no silicon channel, gate metal or fixed charge, and the layer was put at the interface by hand. The potentials have no explicit long-range electrostatics. PET-MAD's energies favour large dipoles more than r²SCAN's do, so it probably exaggerates differences between layers. The slab's free faces can set its gap. The melt's height is fixed by an assumed volume for each oxide, which the added thickness mostly repeats.", "note": "This is one small glass. Its step scatters from glass to glass by 0.6 to 1.2 V, depending on the layer, so only the mean of many is a prediction. A state's shares are as the DFT code divides it among the atoms, and another division would give other shares.", "zero_of_the_shifts": "The blank only adds HfO₂ to HfO₂, which should shift nothing, yet its vacuum step lies 0.41 ± 0.05 V from that of the stack with no layer, for an unknown cause. So the zero of these shifts is unsure by about that much, and those from the blank were mostly more negative than the measured ones.", "threshold_shift_of_all_cells_V": {"mean": -1.905, "standard_error": 0.092, "cells": 128, "mean_from_the_stack_with_no_layer": -1.495}, "r2SCAN": {"vacuum_step_hafnia_less_silica_eV": -0.289, "slab_gap_eV": 3.858, "highest_filled_state_shares": {"O": 0.88, "Si": 0.0, "Hf": 0.01, "Ba": 0.11}, "lowest_empty_state_shares": {"O": 0.69, "Si": 0.17, "Hf": 0.02, "Ba": 0.12}, "threshold_shift_V": -1.539, "largest_force_left_eV_per_angstrom": 0.292, "dopants": {"Ba": {"effective_coordination_number": 5.6, "oxygen_bond_angstrom": 2.699, "share_of_its_oxygens_on_Si": 0.51, "share_of_its_oxygens_on_Hf": 0.46}}, "Si_O_Si_bridges": 42, "oxygens_on_one_Si": 12, "O_O_bonds": 0}, "structure_from_the_learned_potentials": {"cell_angstrom": [10.5, 10.5, 31.0], "elements": "O Si O O O O Si O O O Si O O O Si O O Si O Si O Si O O O Si O Si Si O Si Si O O O O Si O O O O O Si O O O O O Si Si Si Si O O O O O O O O Si O O Si Si Si O O Si O Si O O Hf O Hf Hf Hf Hf O Hf O Hf Hf O O Hf O Hf O Hf O Hf O O Hf O O O Hf O Hf O O O O O O O O O O Hf O O O O O O O O O O O Hf Hf Hf O Hf O O Hf O O O O Hf O Hf O Hf O O O O Ba O Ba O Ba Ba O Ba Ba Ba O O Ba O O O O O Ba O Ba Ba Ba", "tags": "010100001001101001000101011101000010001111011110110101011011111010010011112211221221121212112222111112212221122121222111122212211112121112222121111111111111111111111111", "positions_angstrom": [[2.121, 7.28, 5.085], [6.566, 8.59, 9.783], [10.264, 1.556, 7.82], [3.31, 4.906, 13.541], [2.691, 8.242, 7.575], [8.355, 8.876, 6.64], [4.831, 10.38, 5.969], [0.05, 10.174, 5.86], [1.21, 3.572, 14.287], [6.27, 8.581, 8.208], [0.687, 0.964, 6.597], [1.406, 7.307, 9.742], [1.531, 2.546, 9.614], [10.127, 7.461, 5.456], [1.068, 8.08, 11.142], [0.096, 8.623, 7.872], [5.405, 4.219, 6.235], [5.574, 5.663, 10.023], [1.073, 3.748, 7.425], [0.381, 2.865, 8.58], [3.674, 9.359, 5.391], [6.316, 3.097, 11.317], [3.021, 3.514, 5.562], [6.45, 7.023, 10.3], [0.8, 4.905, 5.101], [2.595, 4.23, 14.933], [2.254, 5.366, 16.009], [10.079, 3.551, 13.942], [0.868, 6.426, 5.669], [5.738, 1.666, 10.842], [1.425, 3.586, 5.85], [3.498, 0.993, 8.192], [4.831, 1.484, 5.495], [4.603, 10.494, 7.561], [7.997, 9.129, 10.288], [6.742, 6.724, 6.478], [9.913, 8.779, 6.41], [4.023, 2.496, 7.794], [3.56, 0.735, 9.795], [0.475, 7.082, 12.221], [5.458, 9.494, 10.503], [5.37, 3.593, 12.563], [6.857, 8.356, 6.722], [2.753, 9.158, 14.156], [2.432, 8.865, 11.56], [9.593, 3.324, 9.646], [4.434, 5.594, 11.202], [1.055, 6.288, 7.288], [2.638, 9.95, 12.766], [4.743, 5.164, 12.804], [1.317, 7.613, 8.178], [8.44, 9.3, 14.42], [0.813, 2.128, 5.447], [9.194, 0.991, 10.884], [2.126, 0.716, 7.339], [3.47, 3.02, 15.496], [9.427, 5.002, 14.114], [6.137, 9.443, 5.726], [7.838, 2.944, 11.809], [9.712, 9.75, 15.313], [4.73, 0.367, 10.854], [6.464, 4.327, 10.286], [1.584, 0.637, 12.871], [5.452, 5.758, 6.848], [9.081, 9.928, 11.249], [3.242, 7.932, 6.057], [4.287, 6.706, 6.242], [4.09, 0.245, 12.337], [4.372, 2.923, 6.251], [5.309, 5.519, 8.455], [9.289, 2.588, 11.076], [5.778, 6.067, 13.573], [2.536, 3.723, 20.444], [7.878, 5.619, 20.024], [2.614, 3.326, 23.894], [4.364, 4.74, 24.38], [4.631, 7.203, 19.402], [9.61, 3.256, 21.687], [4.364, 9.987, 24.393], [6.118, 5.852, 24.099], [5.962, 8.524, 21.858], [9.613, 3.322, 23.898], [0.864, 4.738, 24.38], [2.626, 5.556, 21.555], [2.59, 0.625, 20.693], [2.614, 0.6, 24.097], [10.065, 8.28, 21.764], [4.363, 8.613, 25.865], [1.932, 9.353, 18.201], [7.86, 3.365, 25.852], [2.672, 8.922, 21.56], [8.382, 6.107, 18.157], [9.615, 2.071, 25.481], [2.613, 8.574, 23.91], [4.361, 3.368, 25.85], [0.865, 9.986, 24.393], [6.177, 9.672, 20.279], [7.889, 4.656, 22.174], [9.237, 6.938, 20.691], [0.537, 0.507, 20.434], [4.402, 9.77, 22.322], [7.866, 4.738, 24.383], [0.864, 6.172, 25.91], [7.417, 0.742, 18.699], [4.365, 0.929, 25.91], [6.111, 3.328, 23.896], [6.112, 8.575, 23.91], [0.876, 9.854, 22.317], [4.299, 4.574, 22.29], [0.865, 0.928, 25.911], [0.867, 3.366, 25.85], [9.455, 1.745, 20.204], [2.614, 7.319, 25.489], [1.378, 7.23, 21.846], [7.87, 6.172, 25.913], [9.614, 0.595, 24.102], [6.116, 0.6, 24.099], [3.291, 10.1, 16.97], [9.377, 9.706, 20.38], [7.777, 9.507, 22.303], [0.871, 4.643, 22.273], [9.616, 5.85, 24.095], [9.612, 8.571, 23.908], [4.364, 6.173, 25.909], [6.097, 3.447, 21.727], [7.863, 9.985, 24.395], [6.115, 2.076, 25.48], [6.364, 6.994, 20.5], [2.792, 2.393, 21.804], [4.043, 7.328, 21.597], [0.754, 2.0, 21.899], [2.615, 2.076, 25.479], [1.141, 8.908, 20.075], [2.613, 5.852, 24.094], [6.359, 4.176, 19.864], [3.595, 8.878, 19.451], [7.798, 0.436, 20.655], [7.865, 0.927, 25.915], [9.616, 7.318, 25.489], [0.864, 8.613, 25.865], [6.116, 7.321, 25.49], [4.765, 2.037, 21.346], [7.86, 8.612, 25.866], [9.458, 4.287, 19.968], [9.371, 2.442, 14.852], [0.605, 5.874, 18.706], [0.74, 0.461, 18.345], [0.758, 7.303, 14.785], [3.085, 6.001, 19.55], [4.779, 8.55, 15.496], [8.502, 6.4, 12.202], [10.245, 3.144, 12.284], [2.418, 2.758, 11.759], [4.741, 0.752, 18.996], [8.635, 2.705, 17.892], [6.521, 3.403, 16.577], [7.047, 9.908, 15.014], [1.259, 0.9, 15.411], [5.182, 6.826, 17.551], [8.605, 9.712, 12.783], [8.412, 7.674, 14.448], [7.64, 2.088, 21.826], [10.463, 9.238, 10.849], [7.328, 5.715, 15.858], [0.813, 8.038, 17.317], [8.776, 8.992, 17.824], [4.375, 4.212, 17.709], [6.611, 1.952, 14.662]]}, "structure_after_r2SCAN": {"cell_angstrom": [10.5, 10.5, 31.0], "elements": "O Si O O O O Si O O O Si O O O Si O O Si O Si O Si O O O Si O Si Si O Si Si O O O O Si O O O O O Si O O O O O Si Si Si Si O O O O O O O O Si O O Si Si Si O O Si O Si O O Hf O Hf Hf Hf Hf O Hf O Hf Hf O O Hf O Hf O Hf O Hf O O Hf O O O Hf O Hf O O O O O O O O O O Hf O O O O O O O O O O O Hf Hf Hf O Hf O O Hf O O O O Hf O Hf O Hf O O O O Ba O Ba O Ba Ba O Ba Ba Ba O O Ba O O O O O Ba O Ba Ba Ba", "tags": "010100001001101001000101011101000010001111011110110101011011111010010011112211221221121212112222111112212221122121222111122212211112121112222121111111111111111111111111", "positions_angstrom": [[2.121, 7.28, 5.085], [6.731, 8.572, 9.744], [10.264, 1.556, 7.82], [3.57, 4.99, 13.498], [2.691, 8.242, 7.575], [8.355, 8.876, 6.64], [4.831, 10.38, 5.969], [0.05, 10.174, 5.86], [1.558, 3.554, 14.12], [6.27, 8.581, 8.208], [0.687, 0.964, 6.597], [1.485, 7.265, 9.718], [1.563, 2.496, 9.566], [10.127, 7.461, 5.456], [1.267, 8.136, 11.084], [0.096, 8.623, 7.872], [5.405, 4.219, 6.235], [5.736, 5.654, 9.984], [1.073, 3.748, 7.425], [0.381, 2.865, 8.58], [3.674, 9.359, 5.391], [6.5, 3.07, 11.245], [3.021, 3.514, 5.562], [6.642, 6.999, 10.234], [0.8, 4.905, 5.101], [2.907, 4.186, 14.829], [2.584, 5.243, 15.981], [10.414, 3.51, 13.879], [0.868, 6.426, 5.669], [5.952, 1.656, 10.691], [1.425, 3.586, 5.85], [3.498, 0.993, 8.192], [4.831, 1.484, 5.495], [4.603, 10.494, 7.561], [8.201, 9.089, 10.135], [6.742, 6.724, 6.478], [9.913, 8.779, 6.41], [4.023, 2.496, 7.794], [3.684, 0.731, 9.79], [0.665, 7.188, 12.194], [5.664, 9.489, 10.508], [5.482, 3.52, 12.445], [6.857, 8.356, 6.722], [3.108, 9.076, 14.03], [2.673, 8.872, 11.44], [9.654, 3.344, 9.65], [4.606, 5.599, 11.157], [1.055, 6.288, 7.288], [2.919, 9.914, 12.688], [4.983, 5.116, 12.718], [1.317, 7.613, 8.178], [8.724, 9.188, 14.27], [0.813, 2.128, 5.447], [9.289, 0.959, 10.824], [2.126, 0.716, 7.339], [3.825, 2.974, 15.278], [9.792, 4.974, 13.981], [6.137, 9.443, 5.726], [8.002, 2.953, 11.791], [10.084, 9.487, 15.101], [4.928, 0.377, 10.78], [6.623, 4.31, 10.212], [1.838, 0.579, 12.806], [5.452, 5.758, 6.848], [9.286, 9.877, 11.113], [3.242, 7.932, 6.057], [4.287, 6.706, 6.242], [4.342, 0.27, 12.282], [4.372, 2.923, 6.251], [5.309, 5.519, 8.455], [9.43, 2.543, 11.072], [6.122, 5.94, 13.419], [3.872, 3.743, 20.171], [9.086, 5.72, 19.728], [3.906, 3.415, 23.512], [5.657, 4.829, 23.998], [5.753, 7.189, 19.006], [10.925, 3.394, 21.298], [5.656, 10.076, 24.012], [7.411, 5.941, 23.718], [7.224, 8.613, 21.452], [10.905, 3.412, 23.516], [2.156, 4.827, 23.998], [3.857, 5.634, 21.23], [3.907, 0.68, 20.376], [3.906, 0.689, 23.716], [11.284, 8.438, 21.404], [5.655, 8.703, 25.484], [3.255, 9.599, 17.756], [9.152, 3.454, 25.471], [3.921, 9.011, 21.146], [9.371, 6.101, 17.774], [10.907, 2.161, 25.1], [3.906, 8.663, 23.528], [5.653, 3.457, 25.469], [2.157, 10.075, 24.012], [7.534, 9.792, 19.936], [9.154, 4.812, 21.806], [10.357, 7.245, 20.186], [1.839, 0.675, 20.023], [5.683, 9.826, 21.93], [9.158, 4.827, 24.002], [2.156, 6.261, 25.529], [8.709, 0.819, 18.395], [5.657, 1.018, 25.529], [7.403, 3.417, 23.514], [7.404, 8.664, 23.529], [2.142, 9.948, 21.92], [5.617, 4.704, 21.917], [2.157, 1.017, 25.53], [2.159, 3.456, 25.469], [10.749, 1.924, 19.794], [3.907, 7.408, 25.108], [2.566, 7.341, 21.418], [9.162, 6.261, 25.532], [10.906, 0.684, 23.721], [7.408, 0.69, 23.718], [4.669, 10.273, 16.527], [10.705, 9.892, 20.012], [9.096, 9.59, 21.923], [2.114, 4.749, 21.9], [10.908, 5.939, 23.714], [10.904, 8.661, 23.527], [5.656, 6.262, 25.528], [7.368, 3.543, 21.384], [9.155, 10.075, 24.014], [7.407, 2.165, 25.099], [7.544, 7.123, 20.011], [4.11, 2.386, 21.513], [5.26, 7.394, 21.188], [2.052, 2.107, 21.524], [3.907, 2.166, 25.098], [2.459, 9.069, 19.607], [3.905, 5.941, 23.713], [7.644, 4.25, 19.532], [4.897, 8.942, 19.004], [9.116, 0.591, 20.345], [9.157, 1.016, 25.534], [10.908, 7.407, 25.108], [2.157, 8.702, 25.484], [7.408, 7.41, 25.109], [6.089, 2.089, 21.053], [9.152, 8.701, 25.485], [10.739, 4.506, 19.634], [9.83, 2.439, 14.898], [1.682, 6.316, 18.427], [2.248, 0.795, 18.007], [1.143, 7.236, 14.671], [4.13, 6.081, 19.237], [5.437, 8.265, 14.978], [8.724, 6.365, 12.14], [10.453, 3.026, 12.243], [2.604, 2.722, 11.668], [6.087, 0.881, 18.633], [9.432, 2.966, 17.598], [6.786, 3.091, 16.682], [7.419, 9.967, 14.799], [1.466, 0.774, 15.302], [5.98, 6.724, 17.12], [8.877, 9.506, 12.617], [8.45, 7.586, 14.355], [8.971, 2.237, 21.491], [10.714, 9.313, 10.696], [7.826, 5.424, 15.78], [1.969, 8.46, 16.852], [9.524, 8.89, 17.736], [4.668, 4.03, 17.644], [6.126, 1.667, 14.812]]}, "run_times": ["melt and quench of 2 cells with the learned potential PET-MAD, 64 runs (168 atoms): 2,013 to 5,289 s each on 4 vCPUs (AMD EPYC, Intel Xeon).", "r²SCAN relaxation, 127 runs (168 atoms): 137 to 1,746 s each on 16 vCPUs (AMD EPYC, Intel Xeon).", "HSE06 single point, 4 runs (168 atoms): 495 to 1,125 s each on 16 vCPUs (AMD EPYC, Intel Xeon).", "r²SCAN relaxation (168 atoms): 643 s on 16 vCPUs (AMD EPYC)."]}